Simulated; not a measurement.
{"formula": "Sr2Ag5In4", "space_group": "Fmmm", "property": "electric field gradients and quadrupole couplings", "method": {"name": "r²SCAN", "program": "dft", "known_error": "In our tests on 74 crystals, 83 quadrupole couplings of various elements lay typically 10% from the measured ones, and within 25% four times in five, though small ones can be far off."}, "notes": ["The gradients are for atoms at rest. Vzz is the tensor's principal value of largest size. A coupling is the size of eQVzz/h, for the isotope's tabulated quadrupole moment Q (Stone, IAEA, INDC(NDS)-0833, 2021). A site's number counts its element's sites in the structure's order.", "Spin–orbit coupling is left out, which can move the gradients at and beside In. In our tests it moved some heavy elements' by next to nothing, and Bi's in Bi₂Se₃ by over half."], "caution": "Some of these results are doubtful; see the notes after them.", "values": {"sites": {"Sr": {"Vzz_1e21_V_per_m2": 3.58, "asymmetry": 0.43, "isotope": "87Sr", "quadrupole_coupling_size_MHz": 26.4, "highest_NQR_line_MHz": 4.34}, "Ag1": {"Vzz_1e21_V_per_m2": 8.28, "asymmetry": 0.13}, "Ag2": {"Vzz_1e21_V_per_m2": 7.23, "asymmetry": 0.27}, "Ag3": {"Vzz_1e21_V_per_m2": 7.16, "asymmetry": 0.08}, "In": {"Vzz_1e21_V_per_m2": -11.5, "asymmetry": 0.23, "Vzz_axis": "at 27° to its shortest bond (to Ag)", "isotope": "115In", "quadrupole_coupling_size_MHz": 215, "highest_NQR_line_MHz": 35.7}}}, "structure": {"cell": {"a": 5.949, "b": 10.386, "c": 17.831}, "sites": [["Sr", "8i", 0, 0, 0.3487], ["Ag", "4a", 0, 0, 0], ["Ag", "8e", 0.25, 0.25, 0], ["Ag", "8f", 0.25, 0.25, 0.25], ["In", "16m", 0, 0.1594, 0.1271]], "relaxed_in": "r²SCAN", "starting_structure": "a calculated one from the Alexandria database"}, "ground_state": {"method": "r²SCAN", "program": "dft", "energy_above_hull_meV_per_atom": 71, "magnetic_order": "none"}, "notes_on_the_results": {"notes": ["By Löwdin's projections, In's p orbital along the axis of Vzz holds 0.99 electrons, and the two across it 0.77 each on average. These counts move charge from anions to cations, so they compare only between sites with like neighbours, and to about 0.03 electron. In our tests such counts followed large changes of a gradient, but not always those of about 10%.", "At Sr, Ag1, Ag2 and Ag3, a coarser mesh of k-points may change the gradient by up to a quarter, or by 0.04 × 10²¹ V/m² where it is small."]}, "run_times": {"this_property": ["r²SCAN single point with electric field gradients (11 atoms, 675 k-points): 11 s on 16 vCPUs (AMD EPYC).", "r²SCAN single point with electric field gradients (11 atoms, 324 k-points): 30 s on 4 vCPUs (AMD EPYC).", "r²SCAN single point (11 atoms, 375 k-points): 15 s on 16 vCPUs (AMD EPYC).", "Together these used 8.9 vCPU-minutes."]}}